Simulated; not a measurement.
{"formula": "CsTl2PuI6", "space_group": "P1", "property": "magnetic ground state among collinear orders", "method": {"name": "r²SCAN+rVV10", "program": "dft", "known_error": "On compounds of Ce, Yb and the actinides in our tests, it told rightly whether a magnet has a net moment or is an antiferromagnet in 29 of 41, and gave moments to 30 of 43 that have no magnetic order."}, "notes": ["The moments are spins alone, and a site's is that within a sphere whose radius is about 0.4 of its atom's shortest bond.", "A label such as Pu2 counts that element's sites, in the structure's order.", "The values with spin–orbit coupling rest on a further run, with no atom moved and the spins started along c. All the others leave it out. A small change in an actinide's spin doesn't show that the coupling matters little.", "A partly filled 5f shell has several states in r²SCAN, and a calculation can end in one that is up to 0.1 eV per atom above the lowest, with another gap and another ranking of the magnetic orders. An order of the 5f electrons can distort a crystal far more here than it really does: in our tests it strained a cubic one by 3.5%.", "The moments on plutonium are the spins alone, without the orbital moment, which opposes the spin and is usually as large or larger. The real moments on plutonium, and their order, may be quite different, or they may vanish. With five 5f electrons plutonium's real moment is about 1 μB at most, and with six it is zero, so a larger spin here doesn't mean a larger real moment.", "The fillings of the 5f orbitals in these states weren't compared, so some of the difference between them may not be a coupling of the spins.", "r²SCAN puts the filled 5f levels of plutonium too high and the empty ones too low, so the real gap may be much wider than r²SCAN's, as it was by 1.5 to 2 eV in our tests of three dioxides.", "With spin–orbit coupling a gap in r²SCAN+rVV10 is usually too narrow, so it needn't be nearer the real one than the gap without."], "caution": "Some of these results are doubtful; see the notes after them.", "values": {"magnetic_order": "ferrimagnetic", "kind_of_order_is_decided_in_this_method": false, "net_moment_μB_per_formula_unit": 0.0, "site_moments_μB": {"Pu2": 4.93, "Pu1": -4.93}, "with_spin_orbit": {"sizes_of_spin_moments_μB": {"Pu": 4.76}}, "without_it_on_the_same_k_points": {"sizes_of_spin_moments_μB": {"Pu": 4.93}}, "list_of_orders": [{"order": "the ground state's order (spins opposed in 2/3 of the Pu–Pu pairs at 8.62 Å and 2/3 at 9.06 Å)", "energy_meV_per_magnetic_atom": -14.7}, {"order": "spins opposed in 2/3 of the Pu–Pu pairs at 8.62 Å and 1/3 at 9.06 Å", "energy_meV_per_magnetic_atom": -14.3}, {"order": "parallel spins", "energy_meV_per_magnetic_atom": 0}, {"order": "spins opposed in none of the Pu–Pu pairs at 8.62 Å and all at 9.06 Å", "energy_meV_per_magnetic_atom": 0.3}]}, "structure": {"cell": {"a": 8.71, "b": 8.97, "c": 12.502, "alpha": 93.29, "beta": 90.82, "gamma": 90.27}, "sites": [["Cs", "1a", 0, 0, 0], ["Cs", "1a", 0.4822, 0.5175, 0.5015], ["Tl", "1a", 0.4877, 0.9144, 0.3027], ["Tl", "1a", 0.4999, 0.9585, 0.7784], ["Tl", "1a", 0.9842, 0.466, 0.2783], ["Tl", "1a", 0.9918, 0.4013, 0.8079], ["Pu", "1a", 0.4934, 0.5595, 0.9761], ["Pu", "1a", 0.9909, 0.0689, 0.4765], ["I", "1a", 0.0787, 0.3997, 0.5445], ["I", "1a", 0.1659, 0.1227, 0.2664], ["I", "1a", 0.2239, 0.7053, 0.8514], ["I", "1a", 0.2868, 0.9055, 0.5423], ["I", "1a", 0.3299, 0.2586, 0.9147], ["I", "1a", 0.3556, 0.5625, 0.2031], ["I", "1a", 0.595, 0.8858, 0.042], ["I", "1a", 0.6736, 0.6072, 0.7666], ["I", "1a", 0.713, 0.2171, 0.3644], ["I", "1a", 0.7805, 0.3806, 0.0437], ["I", "1a", 0.8197, 0.7706, 0.4149], ["I", "1a", 0.8688, 0.0517, 0.7067]], "relaxed_in": "r²SCAN+rVV10", "starting_structure": "a calculated one from the Alexandria database"}, "ground_state": {"method": "r²SCAN+rVV10", "program": "dft", "energy_above_hull_meV_per_atom": 53}, "notes_on_the_results": {"notes": ["Its opposed spins lie so far apart that its lead over parallel ones probably comes from another filling of the orbitals, and not from their coupling, so the kind of order isn't decided.", "By their coarse meshes of k-points, the list's energies can be several meV off.", "The crystal's relaxation began in space group R3 with 10 atoms in the primitive cell, and didn't keep that symmetry.", "Its opposed Pu moments are equal, as in an antiferromagnet, and it counts as ferrimagnetic only because no symmetry relates their sites. Spins are opposed in all of the Pu1–Pu2 pairs at 8.57 Å and in all at 8.63 Å.", "This is the lowest state found from four collinear starts. The list's distances and energies, per Pu, are from rougher runs with fewer k-points, on the structure relaxed from parallel spins. With the two compared states relaxed and with the full k-points, this state lies 21 meV per Pu below parallel spins.", "The ground state's band edges weren't searched for again with spin–orbit coupling, so its gap with that may be too wide."]}}